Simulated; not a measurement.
{"film": "amorphous In–Ga–Zn oxide (In:Ga:Zn = 3:1:2)", "defect": "an oxygen vacancy", "series": "Oxygen vacancies in amorphous In–Ga–Zn oxide (In:Ga:Zn = 3:1:2), from site to site", "method": "Plane-wave PAW DFT in our DFT code, at the one k-point (¼, ¼, ¼) and at the film's own fixed lattice. r²SCAN found the structures, with the middle of a smooth cutoff at 330 eV in the searches and then at 540 eV. HSE06, DD-PBE0 and HISS are single points at those structures, at 510 eV. DD-PBE0 has 1/ε∞ = 0.26 of exact exchange, by the film's calculated ε∞, and HISS is a double range-separated hybrid. An even number of electrons was relaxed without spin, and then tested for a lower magnetic state in r²SCAN, but in the hybrids only at saddles with a narrow gap. \"HSE06, relaxed\" is no single point, but has each structure converged again in HSE06. At each charge DFT relaxed starting structures about the site, and for a full shell that stayed there a learned potential proposed more. The lowest form at the site was taken, which needn't be the lowest in the cell. Where hops were searched, it then settled, step by step, into any lower minimum that it reaches with its electrons kept, either over less than 0.2 eV or, if that minimum is no hop away, by a way no higher than its lowest hop. Values are for the settled form unless they say otherwise. A vacancy lies at that O site of the perfect film which is left over when all O are matched to those by the least movement, so it can move while trapped electrons stay on some of the same metals. An ionised one often settles at another site, and its main level then includes that move. Annealing, which wasn't done, would let an ionised one find lower sites and the glass close up further about it, and so raise its levels. A formation energy has the Fermi level at the conduction edge, counts O from ½O₂ and H from ½H₂ at rest, and has Kumagai and Oba's correction for a charge's images. A level (q/q′) is the Fermi level at which those charges tie. Levels are counted from the same method's conduction edge in the perfect cell, with its atoms at rest, so a negative one is in the gap and a positive one in the band. That edge is at Γ, from a 2×2×2 mesh. Electrons that spread over more than a quarter of the atoms are the band's, and give no value. Atoms' shares and charges, lengths and harmonic wavenumbers are r²SCAN's. A free energy adds the ideal gas and three modes for each atom that comes or goes, and no other change in the film's vibrations or edges. To see whether the glass itself had relaxed, each full shell's form was undone, with any missing O put back in the best of up to 25 holes. A form one hop away wasn't, and may include such a gain. It's the end of one of the lowest few hops, and others may end lower. In, Ga and Zn count as bonded to O within 2.65, 2.35 and 2.5 Å, and to H within 2.45, 2.2 and 2.25. A bond to O is broken or made if it passes that by 0.15 Å on both sides. Coordinates are in Å from the O, the vacant site, the H or the middle of two H.", "film's_making": "The film is modelled by 7 cubic, periodic and stoichiometric cells of 168 atoms, with no surface and no hydrogen of their own. A learned potential cooled each from a melt, at 10 K/ps from 1,900 to 700 K, at no pressure. 1 more of this film's cells was dropped for beginning to crystallise. r²SCAN relaxed the cells to zero pressure, though a cube keeps a shear stress of about 1 GPa, and aged them: it put a vacancy (neutral, and +2) or a proton at each O, or a hydride beside each metal atom, relaxed, undid that and relaxed again, and kept any form that was over 0.04 eV lower with no O–O or metal–metal bond. A wider search can still find lower ones. A sputtered or ALD film isn't made so, and its structure may differ.", "known_errors": "At 34 sites r²SCAN's search was repeated with twice the effort and another seed. Of their 60 forms, 49 kept their energy within 0.05 eV. Seven came out lower, by up to 0.4 eV (about 30% of r²SCAN's gap), and four higher, by up to 0.75. Forms in five compositions were relaxed again in cells eight times as large, in r²SCAN at the lower cutoff and with no new search. Some bare vacancies then gave their electrons to the band, and fell by 0.4 to 1.5 eV (30% of r²SCAN's gap or more), so the small cell can hold forms that a film wouldn't. They were all three neutral ones whose filled level lay within 0.3 eV of the conduction edge, three of 13 from there to 0.7, and seven of nine at +1 within 0.6, but none of 13 deeper forms. With electrons kept at the defect, 39 levels moved by 0.05 eV (root mean square; 4% of that gap), and 81 formation energies by 0.06, but 20 others, in which more than five atoms move over 0.5 Å, by 0.18 (15%). At the same structures, 16 r²SCAN levels differed in VASP by 0.04 eV, and 40 formation energies by 0.07 (root mean squares; 3 and 5% of the gap). From each method's conduction edge, 29 levels lay on average 0.57 eV higher in r²SCAN than in the RPA with G₀W₀'s edge, and 0.40 higher in HSE06 (19 and 14% of G₀W₀'s gap). DD-PBE0's and HISS's differed from the RPA's by 2 and 5% of it (root mean squares), though their gaps are 17% wider. Where the ionised vacancy barely stays at its site, how far it settles depends on the search. ", "lab_check": "We found no measured thermodynamic level or formation energy of this defect in an amorphous film, so those and their trends with composition are unchecked. In crystalline ZnO, each method makes the vacancy deep, with no stable +1 charge, as is observed. Its filled level's depth there was 32% (1.0 eV) less than its absorption peak's energy in HSE06, which misses our bar of 0.8 eV, and 9 to 11% less in DD-PBE0 and HISS. With no bar set, 53 neutral vacancies' filled levels in amorphous InGaZnO₄ were compared with the mean optical depths of states in two sorts of transistor, which were put down to vacancies only by comparison with DFT. On average HSE06's were 17 and 31% too shallow, DD-PBE0's 36 and 13% too deep, and HISS's within 15%. HSE06's gap of amorphous InGaZnO₄ is 21% under measured ones, and DD-PBE0's and HISS's are 8 to 9% over.", "cell": {"atoms": "In36 Ga12 Zn24 O96", "side_Å": 12.87, "film's_density_g/cm³": 6.19}, "site": "cell 2, site 145 (In2Ga), an O that was chosen at random, apart from its cell's others", "that_O_in_the_perfect_film": {"its_metals_(and_how_many_O_each_has)": "Ga at 1.90 Å (5 O), In at 2.04 Å (5 O), In at 2.20 Å (6 O)", "Bader_charge_e": -1.31, "electron's_potential_energy_over_the_mean_at_O_eV": 0.29, "atoms_within_3.5_Å_xyz": "O 0.00 0.00 0.00; Ga -0.29 1.78 -0.57; In -0.59 -1.65 -1.05; In 1.25 0.21 1.80; O 0.60 2.28 1.18; O -1.94 2.19 0.48; O 1.39 2.36 -1.35; O 3.05 -0.13 0.48; O -1.41 1.92 -2.11; O -0.52 0.67 3.09; O 1.35 -2.34 -1.74; O -0.46 -0.64 -3.15; Ga -1.10 2.19 2.14; O -0.66 -3.17 0.53; O 1.53 -1.75 2.57; O -2.55 -1.45 -1.87; Zn 3.08 1.41 -0.85"}, "cell's_gap_eV": {"r²SCAN": 1.08, "HSE06": 2.16, "DD-PBE0": 2.94, "HISS": 3.06, "HSE06, relaxed": 2.2}, "calculated_static_permittivity_in_the_correction": 13.9, "charges": [{"charge": "+2", "starting_structures": "29, of which 1 went to another place or bonding", "film's_change": {"furthest_move": "In by 1.36 Å", "move_over_0.5_Å": "2 In, 6 O, 1 Ga and 1 Zn", "bonds_broken": "3 In–O, 1 Ga–O and 2 Zn–O", "bonds_made": "1 In–O, 3 Ga–O and 2 Zn–O"}, "atoms_within_3.5_Å_xyz": "O 0.20 1.51 0.94; Ga -0.40 2.27 -0.68; In 1.30 0.23 2.19; O 2.90 -0.15 0.65; O 1.21 -2.37 -1.67; O 1.46 2.43 -1.36; Ga -1.34 1.94 2.09; O -2.10 2.35 0.42; O -1.41 1.90 -2.21; O -2.16 -1.59 -1.89; In -0.80 -2.96 -1.23; O -0.55 0.63 3.28; Zn 1.39 -0.72 -3.06; Zn 3.09 1.38 -0.78", "formation_energy_eV": {"r²SCAN": 2.43, "HSE06": 2.51, "DD-PBE0": 3.21, "HISS": 3.55, "HSE06, relaxed": 2.58}, "of_which_the_images'_correction_in_r²SCAN_eV": 0.43, "a_lower_form_one_hop_away": {"hop": "the vacancy moves", "barrier_in_r²SCAN_eV": 0.53, "formation_energy_eV": {"r²SCAN": 2.14, "HSE06": 2.25, "DD-PBE0": 2.96, "HISS": 3.3, "HSE06, relaxed": 2.37}}}, {"charge": "+1", "starting_structures": "3, of which 2 gave electrons to the conduction band", "no_form": "Its form gave its electrons to the conduction band at the full cutoff."}, {"charge": "0", "starting_structures": "28, of which 6 gave electrons to the conduction band", "trapped_electrons": {"of_the_highest_filled_level": "In with 3 O has 35% (and gains 0.95 e)"}, "film's_change": {"furthest_move": "O by 0.51 Å", "move_over_0.5_Å": "1 O", "bonds_broken": "2 In–O and 1 Ga–O", "bonds_made": "1 Ga–O"}, "atoms_within_3.5_Å_xyz": "In -0.57 -1.43 -0.63; O 0.42 1.82 1.00; In 1.29 0.15 1.95; Ga -0.35 2.24 -0.70; O 3.01 -0.18 0.49; O -2.03 2.26 0.43; Ga -1.19 2.04 2.07; O 1.45 2.42 -1.41; O 1.30 -2.33 -1.72; O -1.41 1.98 -2.21; O -0.55 0.65 3.18; O -2.50 -1.39 -1.84; O -0.51 -0.60 -3.31; O -0.71 -3.31 0.72; Zn 3.09 1.36 -0.85", "trapped_electrons'_Kohn–Sham_level_eV": {"r²SCAN": -0.22, "HSE06": -0.64, "DD-PBE0": -1.33, "HISS": -1.01, "HSE06, relaxed": -0.81}, "formation_energy_eV": {"r²SCAN": 3.31, "HSE06": 2.99, "DD-PBE0": 3.02, "HISS": 3.32, "HSE06, relaxed": 3.01}}], "level_(+2/0)_from_the_conduction_edge_eV": {"r²SCAN": 0.44, "HSE06": 0.24, "DD-PBE0": -0.09, "HISS": -0.11, "HSE06, relaxed": 0.21}, "that_level_with_the_lower_forms_one_hop_away_eV": {"r²SCAN": 0.59, "HSE06": 0.37, "DD-PBE0": 0.03, "HISS": 0.01, "HSE06, relaxed": 0.32}, "stable_charge_at_the_conduction_edge,_before_any_hop": {"r²SCAN": "+2", "HSE06": "+2", "DD-PBE0": "0", "HISS": "0", "HSE06, relaxed": "+2"}, "those_methods_agree_on_it": false, "notes": ["At charge 0, in r²SCAN, the highest filled level lies over the conduction edge or within 0.3 eV of it, so in a larger cell the band may take its electrons.", "At charge 0, r²SCAN's search found a way under 0.2 eV high on which it gives electrons to the conduction band.", "In DD-PBE0 and HISS, the other charge is the stable one after that hop."], "note_on_the_runs": "A run of rough relaxations has up to four, with the time of all and the steps of the longest.", "run_times": ["rough r²SCAN relaxations of a search, in our DFT code, 27 runs (167 to 168 atoms): 39 to 665 s each on 8 vCPUs (AMD EPYC).", "relaxations with a learned potential, and not DFT, 2 runs (167 atoms): 8 to 9 s each on one shared H100.", "r²SCAN relaxation and single point, in our DFT code, 4 runs (167 to 168 atoms): 182 to 409 s each on 8 vCPUs (AMD EPYC).", "single points in HSE06, DD-PBE0, HISS, with the search for lower states, in our DFT code, 3 runs (167 to 168 atoms): 39 to 60 s each on one H200.", "HSE06 relaxation and single point, in our DFT code, 3 runs (167 to 168 atoms): 21 to 33 s each on one H200.", "rough r²SCAN relaxations of a search, in our DFT code (167 atoms): 211 s on 4 vCPUs (AMD EPYC).", "single points in HSE06, DD-PBE0, HISS, with the search for lower states, in our DFT code (167 atoms): 87 s on one H100.", "HSE06 relaxation and single point, in our DFT code (167 atoms): 39 s on one H100.", "the molecule O₂ in each method, in our DFT code (2 atoms): 46 s on one H200.", "r²SCAN force constants by finite differences, in our DFT code (168 atoms): 279 s on 8 vCPUs (AMD EPYC).", "single points in r²SCAN, HSE06, DD-PBE0, HISS, with the search for lower states, in our DFT code (168 atoms): 122 s on one H200.", "single points in HSE06, with the search for lower states, in our DFT code (168 atoms): 47 s on one H200."]}